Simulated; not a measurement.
{"material": "Zr₂Rh on diamond(001)", "family": "contacts to diamond", "design": {"semiconductor": "diamond", "face": "(001)", "contact": "Zr2Rh", "termination": null}, "name": "Zr₂Rh on diamond(001)", "semiconductor": "diamond", "semiconductor_face": "(001)", "contact": "Zr2Rh", "contact_structure": "relaxed from COD 1524522", "contact_space_group": "I4/mcm", "spin": "none, so any magnetic order is left out", "terminating_element": null, "segregated_element": null, "method": "Periodic cells of alternating semiconductor and contact, each with two interfaces and its own orientation of the contact, which takes the strain. The learned potential PET-MAD chose each cell's endings and arrangement. Our DFT code then relaxed all but the semiconductor's middle in r²SCAN (PAW, 480 eV). A barrier joins r²SCAN's Fermi level to the bulk's HSE06 band edges through the electrostatic potential in that middle, with spin–orbit coupling in the valence edge. It and the interface energy are means of the cell's two interfaces. The interface energy is against the bulk semiconductor and the strained contact, whose strain energy is the learned potential's, at the chemical potentials given, which are in the middle of any range that is left free, and against the pure element for any added atoms. That with no reservoir has each cell at the potentials that favour it least, of those that the two crystals allow. A relaxation has settled once its forces are under 0.12 eV/Å and the next step promises under 0.03 eV, or once they are under 0.35 eV/Å and two steps have gained under 0.03 eV.", "check_against_measurements": {"summary": "This method failed its comparison with measurements on such contacts. Against published hole barriers of 38 contacts on bare or terminated diamond, it was 0.62 eV off (root mean square), and 0.31 eV too high on average. The difference between two contacts or terminations was 0.66 eV off, which ties with the 0.67 eV of predicting none. Compounds and interface energies are unchecked. That comparison came before terminated faces were made to keep their order, and a rerun of most of those cases was no better. The calculated gap is 5.30 eV, against a measured 5.47 (as quoted by Baumann and Nemanich, Journal of Applied Physics 83, 2072, 1998). So these values are this method's, and aren't known to be a real contact's.", "properties": {}}, "notes": ["every interface is clean and at 0 K; the search lets the outer 3 to 4 Å of each crystal mix, which for a reactive metal can take up most or all of the contact, as that may be only 11 Å thick", "the search is short and can miss the lowest arrangement, and the barriers have no image lowering or band bending", "the k-mesh is shifted to leave out the zone's centre, so states at a band's very edge aren't sampled; a negative barrier means that the Fermi level lies in the band, and its size is rough", "VASP supplied the band edges' small steps from the k-mesh to the true extrema, and the spin–orbit shift"], "electron_barrier_eV": 3.97, "hole_barrier_eV": 1.32, "hse06_band_gap_eV": 5.3, "interface_energy_J_per_m2": 3.11, "interface_energy_with_no_reservoir_J_per_m2": 3.2, "values_are": "means over the cells", "cells_without_a_result": 0, "barrier_standard_error_eV": 0.09, "barrier_standard_error_is": "from these cells' scatter", "chemical_potentials_against_the_elements_eV": {"C": 0.0, "Zr": -0.44, "Rh": -0.89}, "cells": [{"contact_face": "(101)", "contact_strains_percent": [4.7, -2.5], "area_angstrom2": 57.1, "formula": "C182Rh13Zr24", "electron_barrier_eV": 4.19, "hole_barrier_eV": 1.11, "interface_energy_J_per_m2": 3.19, "rough_electron_barriers_at_the_semiconductors_upper_and_lower_faces_from_the_field_in_its_middle_eV": [4.13, 4.24], "k_mesh": [6, 4, 1], "largest_force_eV_per_angstrom": 0.199, "relaxation_settled": true, "thickest_mixed_layer_angstrom": 0.0, "contact_atoms": 37, "contact_atoms_over_3.6_angstrom_from_the_semiconductors": 22, "structure_from_the_learned_potential": {"lattice_angstrom": [[2.518, 5.035, 0.0], [-10.071, 2.518, 0.0], [-3.862, 0.513, 31.23]], "species": ["Zr", "Zr", "Rh", "Rh", "Zr", "Zr", "Rh", "Zr", "Zr", "Rh", "Zr", "Rh", "Zr", "C", "C", "C", "C", "C", "C", "C", "C", "C", "C", "C", "C", "C", "C", "C", "C", "C", "C", "C", "C", "C", "C", "C", "C", "C", "C", "C", "C", "C", "C", "C", "C", "C", "C", "C", "C", "C", "C", "C", "C", "C", "C", "C", "C", "C", "C", "C", "C", "C", "C", "C", "C", "C", "C", "C", "C", "C", "C", "C", "C", "C", "C", "C", "C", "C", "C", "C", "C", "C", "C", "C", "C", "C", "C", "C", "C", "C", "C", "C", "C", "C", "C", "C", "C", "C", "C", "C", "C", "C", "C", "C", "C", "C", "C", "C", "C", "C", "C", "C", "C", "C", "C", "C", "C", "C", "C", "C", "C", "C", "C", "C", "C", "C", "C", "C", "C", "C", "C", "C", "C", "C", "C", "C", "C", "C", "C", "C", "C", "C", "C", "C", "C", "C", "C", "C", "C", "C", "C", "C", "C", "C", "C", "C", "C", "C", "C", "C", "C", "C", "C", "C", "C", "C", "C", "C", "C", "C", "C", "C", "C", "C", "C", "C", "C", "C", "C", "C", "C", "C", "C", "C", "C", "C", "C", "C", "C", "C", "C", "C", "C", "C", "C", "Zr", "Zr", "Rh", "Rh", "Zr", "Zr", "Zr", "Zr", "Rh", "Rh", "Zr", "Zr", "Zr", "Zr", "Rh", "Rh", "Zr", "Zr", "Zr", "Zr", "Rh", "Rh", "Zr", "Zr"], "cartesian_positions_angstrom": [[1.095, 3.543, -12.515], [-5.268, 2.209, -12.286], [-9.541, 3.1, -12.053], [-3.42, 4.352, -11.918], [-1.802, 1.964, -11.979], [-5.773, 5.736, -11.636], [0.245, 2.796, -10.206], [-1.397, 5.114, -10.099], [-7.721, 3.68, -9.943], [-3.88, 6.267, -9.744], [2.19, 4.583, -9.641], [-2.311, 2.571, -9.615], [-4.687, 3.598, -9.479], [-6.183, 5.47, -9.428], [-6.274, 5.07, -8.06], [-6.31, 2.503, -8.056], [-3.762, 5.043, -8.018], [-8.814, 2.997, -7.977], [-8.807, 4.625, -7.971], [-3.733, 2.0, -7.942], [-1.255, 5.433, -7.905], [-1.29, 2.024, -7.894], [-1.279, 0.456, -7.884], [-5.057, 2.458, -7.176], [-5.022, 5.04, -7.177], [-7.548, 2.581, -7.175], [-7.535, 5.014, -7.178], [-2.531, 5.07, -7.148], [0.002, 2.441, -7.158], [-0.0, 0.109, -7.122], [-0.003, 5.112, -7.1], [-2.519, 2.405, -7.069], [-7.563, 6.321, -6.295], [-2.507, 3.754, -6.278], [-0.01, 3.775, -6.311], [-5.015, 3.769, -6.264], [-5.063, 6.322, -6.272], [-7.492, 3.791, -6.21], [-2.569, 6.289, -6.189], [0.017, 1.284, -6.137], [-2.528, 1.24, -6.104], [-3.765, 3.77, -5.366], [1.251, 3.781, -5.384], [-6.3, 6.308, -5.38], [-1.262, 3.761, -5.372], [-6.266, 3.774, -5.338], [-3.812, 6.296, -5.341], [-8.781, 3.787, -5.316], [-3.799, 1.261, -5.302], [-1.258, 1.253, -5.285], [-6.288, 5.046, -4.461], [-8.799, 5.046, -4.453], [-3.785, 5.031, -4.457], [-8.808, 2.518, -4.45], [-1.269, 5.029, -4.454], [1.262, 5.029, -4.44], [-3.785, 2.522, -4.442], [-6.298, 2.514, -4.448], [-1.254, 2.517, -4.439], [-7.553, 2.518, -3.561], [-7.553, 5.036, -3.561], [-5.036, 2.518, -3.561], [-5.036, 5.036, -3.561], [-2.518, 2.518, -3.561], [-2.518, 5.036, -3.561], [0.0, 0.0, -3.561], [0.0, 2.518, -3.561], [0.0, 5.036, -3.561], [-7.553, 3.777, -2.67], [-7.553, 6.294, -2.67], [-5.036, 3.777, -2.67], [-5.036, 6.294, -2.67], [-2.518, 3.777, -2.67], [-5.036, 1.259, -2.67], [0.0, 1.259, -2.67], [0.0, 3.777, -2.67], [-2.518, 1.259, -2.67], [-3.777, 6.294, -1.78], [-6.294, 3.777, -1.78], [-3.777, 1.259, -1.78], [-3.777, 3.777, -1.78], [-1.259, 1.259, -1.78], [-1.259, 3.777, -1.78], [-6.294, 6.294, -1.78], [-8.812, 3.777, -1.78], [1.259, 3.777, -1.78], [-6.294, 2.518, -0.89], [-6.294, 5.036, -0.89], [-3.777, 2.518, -0.89], [-3.777, 5.036, -0.89], [-1.259, 2.518, -0.89], [-1.259, 5.036, -0.89], [-8.812, 2.518, -0.89], [1.259, 2.518, -0.89], [1.259, 5.036, -0.89], [-2.518, 5.036, 0.0], [-5.036, 2.518, 0.0], [0.0, 5.036, 0.0], [-2.518, 2.518, 0.0], [0.0, 0.0, 0.0], [0.0, 2.518, 0.0], [-5.036, 5.036, 0.0], [-7.553, 2.518, 0.0], [-7.553, 5.036, 0.0], [-2.518, 6.294, 0.89], [-5.036, 3.777, 0.89], [-2.518, 1.259, 0.89], [-2.518, 3.777, 0.89], [0.0, 1.259, 0.89], [0.0, 3.777, 0.89], [-5.036, 6.294, 0.89], [-7.553, 3.777, 0.89], [-7.553, 6.294, 0.89], [-1.259, 3.777, 1.78], [-3.777, 1.259, 1.78], [1.259, 3.777, 1.78], [-1.259, 1.259, 1.78], [-6.294, 6.294, 1.78], [-8.812, 3.777, 1.78], [-3.777, 3.777, 1.78], [-3.777, 6.294, 1.78], [-6.294, 3.777, 1.78], [-1.259, 5.036, 2.67], [-3.777, 2.518, 2.67], [1.259, 5.036, 2.67], [-1.259, 2.518, 2.67], [-8.812, 2.518, 2.67], [1.259, 2.518, 2.67], [-3.777, 5.036, 2.67], [-6.294, 2.518, 2.67], [-6.294, 5.036, 2.67], [0.0, 2.518, 3.561], [0.0, 5.036, 3.561], [-7.553, 5.036, 3.561], [0.0, 0.0, 3.561], [-5.036, 5.036, 3.561], [-7.553, 2.518, 3.561], [-2.518, 2.518, 3.561], [-2.518, 5.036, 3.561], [-5.036, 2.518, 3.561], [-2.522, 1.262, 4.444], [-2.512, 6.291, 4.446], [-0.004, 1.264, 4.444], [-5.036, 6.287, 4.446], [-7.559, 6.281, 4.445], [-7.545, 3.785, 4.452], [-2.525, 3.777, 4.456], [-5.023, 3.786, 4.46], [-0.007, 3.772, 4.45], [-3.771, 1.257, 5.338], [-6.302, 6.287, 5.329], [-8.814, 3.783, 5.329], [-1.269, 1.257, 5.339], [-6.28, 3.783, 5.349], [-3.769, 6.299, 5.333], [1.245, 3.756, 5.337], [-1.268, 3.778, 5.348], [-3.766, 3.785, 5.366], [-8.816, 2.514, 6.168], [1.233, 5.019, 6.195], [-6.28, 2.513, 6.205], [-3.746, 2.514, 6.234], [-1.284, 5.041, 6.235], [-3.796, 5.06, 6.273], [-1.253, 2.513, 6.256], [-8.819, 5.027, 6.273], [-6.298, 5.046, 6.273], [-7.568, 7.533, 7.015], [-7.56, 2.511, 7.016], [-4.981, 2.54, 7.085], [-0.047, 5.039, 7.09], [-2.538, 5.061, 7.152], [-2.484, 2.502, 7.156], [-0.002, 2.493, 7.184], [-7.562, 5.032, 7.192], [-5.056, 5.064, 7.203], [-7.548, 3.68, 7.982], [-0.002, 1.147, 8.008], [-7.564, 6.373, 8.015], [-5.022, 3.751, 8.046], [-5.04, 6.398, 8.048], [-0.019, 3.82, 8.048], [-5.011, 1.336, 8.058], [-2.539, 3.793, 8.065], [-2.516, 1.213, 8.058], [-8.786, 3.299, 8.771], [-6.302, 3.365, 8.788], [-6.319, 6.76, 8.819], [1.254, 4.192, 8.844], [-1.25, 0.796, 8.852], [-6.302, 1.771, 8.857], [-3.798, 3.81, 8.925], [-1.281, 3.788, 8.926], [-3.745, 1.293, 8.938], [-1.361, 3.435, 10.296], [-2.92, 5.328, 10.371], [0.383, 1.849, 10.442], [-3.582, 2.573, 10.618], [-7.44, 6.113, 10.69], [0.239, 5.168, 10.841], [-6.014, 3.843, 10.913], [-5.495, 6.769, 12.448], [-1.62, 3.118, 12.483], [-0.214, 0.66, 12.755], [-4.032, 4.462, 12.783], [-4.662, 1.608, 13.097], [-8.403, 5.35, 13.188], [-6.048, 4.025, 14.609], [0.223, 5.329, 14.526], [-0.443, 2.454, 14.941], [-4.299, 6.285, 14.914], [-9.131, 2.593, 15.341], [-2.817, 3.911, 15.313], [-8.393, 5.498, 16.721], [-4.572, 1.736, 16.51], [-0.604, 4.352, 17.011], [-7.092, 3.079, 17.059], [-1.369, 1.534, 17.367], [-5.227, 5.319, 17.379]]}, "structure_relaxed_in_r2scan": {"lattice_angstrom": [[2.518, 5.035, 0.0], [-10.071, 2.518, 0.0], [-3.842, 0.868, 31.345]], "species": ["Zr", "Zr", "Rh", "Rh", "Zr", "Zr", "Rh", "Zr", "Zr", "Rh", "Zr", "Rh", "Zr", "C", "C", "C", "C", "C", "C", "C", "C", "C", "C", "C", "C", "C", "C", "C", "C", "C", "C", "C", "C", "C", "C", "C", "C", "C", "C", "C", "C", "C", "C", "C", "C", "C", "C", "C", "C", "C", "C", "C", "C", "C", "C", "C", "C", "C", "C", "C", "C", "C", "C", "C", "C", "C", "C", "C", "C", "C", "C", "C", "C", "C", "C", "C", "C", "C", "C", "C", "C", "C", "C", "C", "C", "C", "C", "C", "C", "C", "C", "C", "C", "C", "C", "C", "C", "C", "C", "C", "C", "C", "C", "C", "C", "C", "C", "C", "C", "C", "C", "C", "C", "C", "C", "C", "C", "C", "C", "C", "C", "C", "C", "C", "C", "C", "C", "C", "C", "C", "C", "C", "C", "C", "C", "C", "C", "C", "C", "C", "C", "C", "C", "C", "C", "C", "C", "C", "C", "C", "C", "C", "C", "C", "C", "C", "C", "C", "C", "C", "C", "C", "C", "C", "C", "C", "C", "C", "C", "C", "C", "C", "C", "C", "C", "C", "C", "C", "C", "C", "C", "C", "C", "C", "C", "C", "C", "C", "C", "C", "C", "C", "C", "C", "C", "Zr", "Zr", "Rh", "Rh", "Zr", "Zr", "Zr", "Zr", "Rh", "Rh", "Zr", "Zr", "Zr", "Zr", "Rh", "Rh", "Zr", "Zr", "Zr", "Zr", "Rh", "Rh", "Zr", "Zr"], "cartesian_positions_angstrom": [[1.102, 3.539, -12.642], [-5.293, 2.164, -12.301], [-9.509, 3.089, -12.121], [-3.47, 4.342, -11.959], [-1.837, 1.97, -12.024], [-5.858, 5.678, -11.61], [0.23, 2.778, -10.38], [-1.45, 5.081, -10.119], [-7.812, 3.613, -9.977], [-3.854, 6.287, -9.788], [2.126, 4.473, -9.629], [-2.26, 2.513, -9.617], [-4.681, 3.559, -9.47], [-6.254, 5.388, -9.427], [-6.282, 5.002, -8.048], [-6.3, 2.493, -8.035], [-3.76, 5.028, -8.021], [-8.819, 2.993, -7.986], [-8.81, 4.65, -7.987], [-3.726, 2.011, -7.945], [-1.255, 5.434, -7.918], [-1.283, 2.034, -7.886], [-1.286, 0.448, -7.892], [-5.049, 2.46, -7.161], [-5.02, 5.045, -7.175], [-7.546, 2.58, -7.175], [-7.543, 5.005, -7.174], [-2.532, 5.064, -7.149], [0.002, 2.444, -7.162], [0.002, 0.11, -7.116], [-0.012, 5.109, -7.1], [-2.515, 2.392, -7.06], [-7.559, 6.32, -6.301], [-2.506, 3.745, -6.28], [-0.005, 3.772, -6.318], [-5.01, 3.763, -6.259], [-5.068, 6.318, -6.265], [-7.51, 3.79, -6.21], [-2.562, 6.276, -6.191], [0.012, 1.277, -6.143], [-2.526, 1.235, -6.1], [-3.768, 3.768, -5.367], [1.254, 3.781, -5.388], [-6.307, 6.305, -5.376], [-1.253, 3.762, -5.375], [-6.27, 3.777, -5.346], [-3.805, 6.304, -5.344], [-8.791, 3.786, -5.316], [-3.799, 1.251, -5.296], [-1.254, 1.253, -5.278], [-6.288, 5.043, -4.462], [-8.803, 5.047, -4.456], [-3.785, 5.031, -4.461], [-8.809, 2.518, -4.451], [-1.269, 5.022, -4.448], [1.263, 5.025, -4.442], [-3.783, 2.518, -4.443], [-6.297, 2.521, -4.449], [-1.255, 2.518, -4.439], [-7.553, 2.518, -3.561], [-7.553, 5.036, -3.561], [-5.036, 2.518, -3.561], [-5.036, 5.036, -3.561], [-2.518, 2.518, -3.561], [-2.518, 5.036, -3.561], [0.0, 0.0, -3.561], [0.0, 2.518, -3.561], [0.0, 5.036, -3.561], [-7.553, 3.777, -2.67], [-7.553, 6.294, -2.67], [-5.036, 3.777, -2.67], [-5.036, 6.294, -2.67], [-2.518, 3.777, -2.67], [-5.036, 1.259, -2.67], [0.0, 1.259, -2.67], [0.0, 3.777, -2.67], [-2.518, 1.259, -2.67], [-3.777, 6.294, -1.78], [-6.294, 3.777, -1.78], [-3.777, 1.259, -1.78], [-3.777, 3.777, -1.78], [-1.259, 1.259, -1.78], [-1.259, 3.777, -1.78], [-6.294, 6.294, -1.78], [-8.812, 3.777, -1.78], [1.259, 3.777, -1.78], [-6.294, 2.518, -0.89], [-6.294, 5.036, -0.89], [-3.777, 2.518, -0.89], [-3.777, 5.036, -0.89], [-1.259, 2.518, -0.89], [-1.259, 5.036, -0.89], [-8.812, 2.518, -0.89], [1.259, 2.518, -0.89], [1.259, 5.036, -0.89], [-2.518, 5.036, 0.0], [-5.036, 2.518, 0.0], [0.0, 5.036, 0.0], [-2.518, 2.518, 0.0], [0.0, 0.0, 0.0], [0.0, 2.518, 0.0], [-5.036, 5.036, 0.0], [-7.553, 2.518, 0.0], [-7.553, 5.036, 0.0], [-2.518, 6.294, 0.89], [-5.036, 3.777, 0.89], [-2.518, 1.259, 0.89], [-2.518, 3.777, 0.89], [0.0, 1.259, 0.89], [0.0, 3.777, 0.89], [-5.036, 6.294, 0.89], [-7.553, 3.777, 0.89], [-7.553, 6.294, 0.89], [-1.259, 3.777, 1.78], [-3.777, 1.259, 1.78], [1.259, 3.777, 1.78], [-1.259, 1.259, 1.78], [-6.294, 6.294, 1.78], [-8.812, 3.777, 1.78], [-3.777, 3.777, 1.78], [-3.777, 6.294, 1.78], [-6.294, 3.777, 1.78], [-1.259, 5.036, 2.67], [-3.777, 2.518, 2.67], [1.259, 5.036, 2.67], [-1.259, 2.518, 2.67], [-8.812, 2.518, 2.67], [1.259, 2.518, 2.67], [-3.777, 5.036, 2.67], [-6.294, 2.518, 2.67], [-6.294, 5.036, 2.67], [0.0, 2.518, 3.561], [0.0, 5.036, 3.561], [-7.553, 5.036, 3.561], [0.0, 0.0, 3.561], [-5.036, 5.036, 3.561], [-7.553, 2.518, 3.561], [-2.518, 2.518, 3.561], [-2.518, 5.036, 3.561], [-5.036, 2.518, 3.561], [-2.519, 1.263, 4.446], [-2.512, 6.294, 4.446], [-0.003, 1.268, 4.448], [-5.032, 6.286, 4.449], [-7.556, 6.281, 4.45], [-7.546, 3.785, 4.452], [-2.52, 3.777, 4.457], [-5.028, 3.784, 4.457], [-0.005, 3.769, 4.455], [-3.774, 1.262, 5.335], [-6.297, 6.281, 5.332], [-8.812, 3.783, 5.33], [-1.265, 1.265, 5.336], [-6.282, 3.785, 5.35], [-3.768, 6.291, 5.336], [1.249, 3.758, 5.341], [-1.266, 3.775, 5.35], [-3.767, 3.788, 5.358], [-8.813, 2.512, 6.168], [1.24, 5.031, 6.187], [-6.272, 2.519, 6.202], [-3.742, 2.521, 6.234], [-1.279, 5.044, 6.226], [-3.783, 5.048, 6.265], [-1.244, 2.516, 6.265], [-8.808, 5.019, 6.276], [-6.299, 5.037, 6.277], [-7.563, 7.534, 7.012], [-7.551, 2.51, 7.021], [-4.978, 2.541, 7.087], [-0.035, 5.04, 7.07], [-2.534, 5.065, 7.146], [-2.483, 2.511, 7.161], [0.01, 2.497, 7.187], [-7.561, 5.022, 7.21], [-5.045, 5.053, 7.188], [-7.549, 3.667, 8.031], [-0.008, 1.133, 8.015], [-7.557, 6.361, 8.004], [-5.023, 3.746, 8.054], [-5.026, 6.375, 8.01], [-0.015, 3.842, 8.03], [-5.008, 1.332, 8.03], [-2.528, 3.802, 8.084], [-2.508, 1.212, 8.039], [-8.815, 3.227, 8.832], [-6.307, 3.331, 8.829], [-6.295, 6.7, 8.785], [1.246, 4.194, 8.846], [-1.244, 0.8, 8.838], [-6.31, 1.724, 8.843], [-3.803, 3.832, 8.965], [-1.246, 3.88, 8.915], [-3.731, 1.286, 8.898], [-1.162, 3.561, 10.308], [-2.727, 5.399, 10.329], [0.826, 2.342, 10.287], [-3.454, 2.556, 10.663], [-6.792, 6.784, 10.787], [0.59, 5.346, 10.938], [-5.672, 4.136, 10.8], [-5.089, 7.074, 12.512], [-1.318, 3.275, 12.454], [0.1, 0.971, 12.825], [-3.833, 4.615, 12.819], [-4.443, 1.819, 13.079], [-8.11, 5.628, 13.097], [-5.813, 4.272, 14.717], [0.537, 5.563, 14.57], [-0.169, 2.78, 14.974], [-4.067, 6.494, 15.006], [-8.984, 2.826, 15.379], [-2.597, 4.087, 15.263], [-8.306, 5.795, 16.839], [-4.451, 1.993, 16.588], [-0.538, 4.63, 17.086], [-6.982, 3.392, 17.118], [-1.342, 1.838, 17.376], [-5.164, 5.7, 17.458]]}}, {"contact_face": "(101)", "contact_strains_percent": [6.5, -4.1], "area_angstrom2": 57.1, "formula": "C200Rh12Zr24", "electron_barrier_eV": 3.93, "hole_barrier_eV": 1.37, "interface_energy_J_per_m2": 3.06, "k_mesh": [6, 4, 1], "largest_force_eV_per_angstrom": 0.234, "relaxation_settled": true, "thickest_mixed_layer_angstrom": 0.3, "contact_atoms": 36, "contact_atoms_over_3.6_angstrom_from_the_semiconductors": 18, "structure_from_the_learned_potential": {"lattice_angstrom": [[2.518, 5.035, 0.0], [-10.071, 2.518, 0.0], [-4.141, 1.157, 32.654]], "species": ["Zr", "Zr", "Rh", "Rh", "Zr", "Zr", "Zr", "Rh", "Zr", "Rh", "Zr", "C", "Zr", "C", "C", "C", "C", "C", "C", "C", "C", "C", "C", "C", "C", "C", "C", "C", "C", "C", "C", "C", "C", "C", "C", "C", "C", "C", "C", "C", "C", "C", "C", "C", "C", "C", "C", "C", "C", "C", "C", "C", "C", "C", "C", "C", "C", "C", "C", "C", "C", "C", "C", "C", "C", "C", "C", "C", "C", "C", "C", "C", "C", "C", "C", "C", "C", "C", "C", "C", "C", "C", "C", "C", "C", "C", "C", "C", "C", "C", "C", "C", "C", "C", "C", "C", "C", "C", "C", "C", "C", "C", "C", "C", "C", "C", "C", "C", "C", "C", "C", "C", "C", "C", "C", "C", "C", "C", "C", "C", "C", "C", "C", "C", "C", "C", "C", "C", "C", "C", "C", "C", "C", "C", "C", "C", "C", "C", "C", "C", "C", "C", "C", "C", "C", "C", "C", "C", "C", "C", "C", "C", "C", "C", "C", "C", "C", "C", "C", "C", "C", "C", "C", "C", "C", "C", "C", "C", "C", "C", "C", "C", "C", "C", "C", "C", "C", "C", "C", "C", "C", "C", "C", "C", "C", "C", "C", "C", "C", "C", "C", "C", "C", "C", "C", "C", "C", "C", "C", "C", "C", "C", "C", "C", "C", "C", "C", "C", "C", "C", "C", "Zr", "C", "Zr", "Rh", "Zr", "Rh", "Zr", "Zr", "Zr", "Rh", "Rh", "Zr", "Zr", "Zr", "Zr", "Rh", "Rh", "Zr", "Zr", "Zr", "Zr", "Rh", "Rh", "Zr", "Zr"], "cartesian_positions_angstrom": [[0.143, 2.676, -14.04], [-4.758, 3.958, -13.799], [-7.37, 3.836, -13.586], [-2.554, 2.406, -13.52], [-6.777, 6.779, -13.358], [-1.789, 5.26, -13.23], [-1.38, 0.486, -11.711], [-0.93, 3.486, -11.55], [-6.46, 2.236, -11.526], [-5.567, 5.107, -11.428], [-8.637, 4.602, -11.327], [-7.303, 6.378, -11.238], [-3.557, 2.586, -11.006], [-5.096, 3.742, -9.864], [-2.49, 4.26, -9.768], [-2.519, 5.889, -9.77], [-7.521, 6.775, -9.779], [0.006, 4.247, -9.762], [-7.556, 3.32, -9.747], [-0.009, 0.866, -9.732], [-2.498, 0.857, -9.71], [-5.04, 6.599, -9.68], [-3.811, 3.842, -8.964], [-6.296, 3.703, -8.955], [1.264, 3.864, -8.942], [-8.816, 3.679, -8.924], [-3.77, 1.19, -8.916], [-1.258, 3.9, -8.921], [-3.768, 6.275, -8.896], [-1.247, 1.183, -8.897], [-6.296, 6.39, -8.892], [-8.816, 5.036, -8.086], [-1.25, 2.531, -8.098], [-3.75, 2.519, -8.07], [-6.324, 5.043, -8.084], [-3.84, 5.048, -7.998], [-6.233, 2.501, -7.99], [1.266, 5.03, -7.926], [-1.262, 5.044, -7.928], [-8.805, 2.511, -7.912], [-0.004, 2.521, -7.166], [-2.502, 2.52, -7.164], [-7.555, 5.035, -7.169], [-5.072, 5.023, -7.128], [-5.007, 2.507, -7.129], [-2.537, 5.036, -7.106], [-7.529, 2.505, -7.09], [0.002, 5.035, -7.073], [0.002, -0.002, -7.064], [-7.543, 3.782, -6.238], [-5.035, 3.764, -6.239], [-2.529, 3.772, -6.24], [-0.002, 3.765, -6.229], [0.008, 1.271, -6.224], [-2.506, 1.268, -6.226], [-2.51, 6.29, -6.22], [-7.557, 6.278, -6.223], [-5.039, 6.281, -6.22], [-3.783, 3.771, -5.345], [-8.802, 3.776, -5.338], [-1.262, 3.769, -5.348], [-3.767, 1.261, -5.335], [-6.288, 3.776, -5.344], [1.256, 3.766, -5.34], [-1.253, 1.27, -5.339], [-3.776, 6.295, -5.337], [-6.297, 6.284, -5.34], [-1.255, 5.03, -4.451], [-3.773, 5.032, -4.454], [-8.81, 5.034, -4.449], [-8.814, 2.508, -4.449], [1.259, 5.034, -4.451], [-6.298, 2.518, -4.448], [-3.78, 2.519, -4.448], [-1.259, 2.52, -4.449], [-6.293, 5.034, -4.451], [-7.553, 2.518, -3.561], [-7.553, 5.036, -3.561], [-5.036, 2.518, -3.561], [-5.036, 5.036, -3.561], [-2.518, 2.518, -3.561], [-2.518, 5.036, -3.561], [0.0, 0.0, -3.561], [0.0, 2.518, -3.561], [0.0, 5.036, -3.561], [-7.553, 3.777, -2.67], [-7.553, 6.294, -2.67], [-5.036, 3.777, -2.67], [-5.036, 6.294, -2.67], [-2.518, 3.777, -2.67], [-5.036, 1.259, -2.67], [0.0, 1.259, -2.67], [0.0, 3.777, -2.67], [-2.518, 1.259, -2.67], [-3.777, 6.294, -1.78], [-6.294, 3.777, -1.78], [-3.777, 1.259, -1.78], [-3.777, 3.777, -1.78], [-1.259, 1.259, -1.78], [-1.259, 3.777, -1.78], [-6.294, 6.294, -1.78], [-8.812, 3.777, -1.78], [1.259, 3.777, -1.78], [-6.294, 2.518, -0.89], [-6.294, 5.036, -0.89], [-3.777, 2.518, -0.89], [-3.777, 5.036, -0.89], [-1.259, 2.518, -0.89], [-1.259, 5.036, -0.89], [-8.812, 2.518, -0.89], [1.259, 2.518, -0.89], [1.259, 5.036, -0.89], [-2.518, 5.036, 0.0], [-5.036, 2.518, 0.0], [0.0, 5.036, 0.0], [-2.518, 2.518, 0.0], [0.0, 0.0, 0.0], [0.0, 2.518, 0.0], [-5.036, 5.036, 0.0], [-7.553, 2.518, 0.0], [-7.553, 5.036, 0.0], [-2.518, 6.294, 0.89], [-5.036, 3.777, 0.89], [-2.518, 1.259, 0.89], [-2.518, 3.777, 0.89], [0.0, 1.259, 0.89], [0.0, 3.777, 0.89], [-5.036, 6.294, 0.89], [-7.553, 3.777, 0.89], [-7.553, 6.294, 0.89], [-1.259, 3.777, 1.78], [-3.777, 1.259, 1.78], [1.259, 3.777, 1.78], [-1.259, 1.259, 1.78], [-6.294, 6.294, 1.78], [-8.812, 3.777, 1.78], [-3.777, 3.777, 1.78], [-3.777, 6.294, 1.78], [-6.294, 3.777, 1.78], [-1.259, 5.036, 2.67], [-3.777, 2.518, 2.67], [1.259, 5.036, 2.67], [-1.259, 2.518, 2.67], [-8.812, 2.518, 2.67], [1.259, 2.518, 2.67], [-3.777, 5.036, 2.67], [-6.294, 2.518, 2.67], [-6.294, 5.036, 2.67], [0.0, 2.518, 3.561], [0.0, 5.036, 3.561], [-7.553, 5.036, 3.561], [0.0, 0.0, 3.561], [-5.036, 5.036, 3.561], [-7.553, 2.518, 3.561], [-2.518, 2.518, 3.561], [-2.518, 5.036, 3.561], [-5.036, 2.518, 3.561], [-2.522, 1.259, 4.446], [-7.549, 3.787, 4.449], [0.002, 1.267, 4.443], [-5.039, 6.281, 4.447], [-2.523, 6.29, 4.444], [-7.562, 6.285, 4.452], [-0.0, 3.777, 4.452], [-5.038, 3.784, 4.456], [-2.522, 3.778, 4.449], [-1.256, 1.268, 5.33], [-3.785, 1.259, 5.33], [-8.809, 3.79, 5.331], [-3.785, 6.279, 5.331], [-6.298, 6.274, 5.34], [-6.295, 3.787, 5.348], [1.25, 3.775, 5.347], [-1.263, 3.78, 5.342], [-3.771, 3.781, 5.348], [-8.817, 2.518, 6.175], [-6.3, 2.508, 6.179], [1.235, 5.043, 6.206], [-3.755, 2.518, 6.211], [-1.285, 5.04, 6.236], [-1.231, 2.525, 6.24], [-8.81, 5.04, 6.269], [-3.785, 5.032, 6.276], [-6.309, 5.026, 6.292], [-0.007, 0.012, 7.027], [-7.562, 2.514, 7.033], [-5.034, 2.512, 7.027], [-0.063, 5.058, 7.103], [-2.46, 2.511, 7.109], [0.035, 2.521, 7.179], [-2.537, 5.033, 7.184], [-5.046, 5.024, 7.199], [-7.572, 5.035, 7.205], [-0.008, 1.18, 7.996], [-5.049, 6.365, 8.006], [-2.53, 1.286, 8.016], [-7.55, 6.394, 8.035], [-5.032, 3.656, 8.02], [-5.04, 1.336, 8.027], [-7.562, 3.682, 8.053], [0.001, 3.85, 8.067], [-2.486, 3.709, 8.08], [-1.253, 0.97, 8.802], [-6.318, 1.657, 8.821], [-6.284, 6.691, 8.836], [1.261, 4.244, 8.854], [-6.294, 3.3, 8.866], [-3.808, 3.295, 8.878], [-8.86, 3.298, 8.887], [-3.779, 1.668, 8.895], [-1.202, 3.812, 8.974], [-2.744, 4.97, 10.113], [-9.068, 3.688, 10.352], [-7.734, 5.469, 10.435], [-0.725, 2.442, 10.527], [0.162, 5.318, 10.643], [-5.378, 4.074, 10.662], [-7.437, 2.033, 10.817], [-4.522, 2.278, 12.345], [-9.598, 3.277, 12.47], [-3.748, 5.12, 12.631], [1.066, 3.704, 12.693], [-1.551, 3.582, 12.897], [-6.449, 4.867, 13.15], [-2.161, 0.828, 14.398], [-7.14, 2.115, 14.453], [-2.216, 5.823, 14.789], [-7.42, 7.007, 14.906], [-4.094, 3.64, 15.142], [0.934, 2.3, 15.189], [-1.304, 3.878, 16.579], [-6.346, 5.046, 16.624], [-3.02, 1.686, 16.859], [-8.224, 2.866, 16.977], [-5.824, 1.549, 17.313], [-0.731, 0.314, 17.367]]}, "structure_relaxed_in_r2scan": {"lattice_angstrom": [[2.518, 5.035, 0.0], [-10.071, 2.518, 0.0], [-3.971, 1.236, 32.596]], "species": ["Zr", "Zr", "Rh", "Rh", "Zr", "Zr", "Zr", "Rh", "Zr", "Rh", "Zr", "C", "Zr", "C", "C", "C", "C", "C", "C", "C", "C", "C", "C", "C", "C", "C", "C", "C", "C", "C", "C", "C", "C", "C", "C", "C", "C", "C", "C", "C", "C", "C", "C", "C", "C", "C", "C", "C", "C", "C", "C", "C", "C", "C", "C", "C", "C", "C", "C", "C", "C", "C", "C", "C", "C", "C", "C", "C", "C", "C", "C", "C", "C", "C", "C", "C", "C", "C", "C", "C", "C", "C", "C", "C", "C", "C", "C", "C", "C", "C", "C", "C", "C", "C", "C", "C", "C", "C", "C", "C", "C", "C", "C", "C", "C", "C", "C", "C", "C", "C", "C", "C", "C", "C", "C", "C", "C", "C", "C", "C", "C", "C", "C", "C", "C", "C", "C", "C", "C", "C", "C", "C", "C", "C", "C", "C", "C", "C", "C", "C", "C", "C", "C", "C", "C", "C", "C", "C", "C", "C", "C", "C", "C", "C", "C", "C", "C", "C", "C", "C", "C", "C", "C", "C", "C", "C", "C", "C", "C", "C", "C", "C", "C", "C", "C", "C", "C", "C", "C", "C", "C", "C", "C", "C", "C", "C", "C", "C", "C", "C", "C", "C", "C", "C", "C", "C", "C", "C", "C", "C", "C", "C", "C", "C", "C", "C", "C", "C", "C", "C", "C", "Zr", "C", "Zr", "Rh", "Zr", "Rh", "Zr", "Zr", "Zr", "Rh", "Rh", "Zr", "Zr", "Zr", "Zr", "Rh", "Rh", "Zr", "Zr", "Zr", "Zr", "Rh", "Rh", "Zr", "Zr"], "cartesian_positions_angstrom": [[0.079, 2.648, -14.084], [-4.695, 3.907, -13.79], [-7.349, 3.854, -13.626], [-2.559, 2.318, -13.484], [-6.792, 6.796, -13.387], [-1.835, 5.247, -13.135], [-1.353, 0.428, -11.69], [-0.902, 3.438, -11.553], [-6.424, 2.251, -11.539], [-5.568, 5.185, -11.416], [-8.629, 4.577, -11.387], [-7.313, 6.334, -11.221], [-3.539, 2.604, -10.964], [-5.096, 3.748, -9.872], [-2.48, 4.255, -9.782], [-2.518, 5.891, -9.78], [-7.515, 6.762, -9.763], [0.0, 4.238, -9.755], [-7.552, 3.293, -9.753], [-0.014, 0.876, -9.73], [-2.496, 0.858, -9.713], [-5.046, 6.598, -9.688], [-3.808, 3.843, -8.959], [-6.299, 3.708, -8.958], [1.266, 3.87, -8.94], [-8.816, 3.674, -8.915], [-3.777, 1.176, -8.901], [-1.255, 3.896, -8.908], [-3.773, 6.281, -8.896], [-1.25, 1.193, -8.888], [-6.298, 6.38, -8.88], [-8.811, 5.039, -8.108], [-1.248, 2.536, -8.092], [-3.76, 2.516, -8.069], [-6.337, 5.036, -8.076], [-3.832, 5.045, -8.006], [-6.24, 2.499, -7.994], [1.267, 5.039, -7.924], [-1.264, 5.041, -7.915], [-8.808, 2.512, -7.911], [0.006, 2.526, -7.171], [-2.505, 2.526, -7.168], [-7.569, 5.036, -7.166], [-5.069, 5.033, -7.14], [-5.012, 2.517, -7.129], [-2.541, 5.04, -7.097], [-7.532, 2.51, -7.094], [0.002, 5.04, -7.07], [0.003, 0.001, -7.063], [-7.544, 3.782, -6.24], [-5.039, 3.778, -6.24], [-2.529, 3.773, -6.238], [-0.001, 3.77, -6.228], [0.004, 1.274, -6.227], [-2.51, 1.275, -6.227], [-2.513, 6.298, -6.221], [-7.556, 6.283, -6.223], [-5.04, 6.286, -6.223], [-3.782, 3.776, -5.344], [-8.806, 3.786, -5.343], [-1.265, 3.768, -5.345], [-3.772, 1.265, -5.336], [-6.293, 3.778, -5.343], [1.258, 3.762, -5.339], [-1.256, 1.274, -5.337], [-3.777, 6.293, -5.339], [-6.295, 6.286, -5.336], [-1.256, 5.033, -4.454], [-3.774, 5.036, -4.451], [-8.81, 5.034, -4.446], [-8.815, 2.518, -4.453], [1.26, 5.034, -4.454], [-6.298, 2.517, -4.451], [-3.779, 2.52, -4.45], [-1.261, 2.521, -4.448], [-6.291, 5.033, -4.449], [-7.553, 2.518, -3.561], [-7.553, 5.036, -3.561], [-5.036, 2.518, -3.561], [-5.036, 5.036, -3.561], [-2.518, 2.518, -3.561], [-2.518, 5.036, -3.561], [0.0, 0.0, -3.561], [0.0, 2.518, -3.561], [0.0, 5.036, -3.561], [-7.553, 3.777, -2.67], [-7.553, 6.294, -2.67], [-5.036, 3.777, -2.67], [-5.036, 6.294, -2.67], [-2.518, 3.777, -2.67], [-5.036, 1.259, -2.67], [0.0, 1.259, -2.67], [0.0, 3.777, -2.67], [-2.518, 1.259, -2.67], [-3.777, 6.294, -1.78], [-6.294, 3.777, -1.78], [-3.777, 1.259, -1.78], [-3.777, 3.777, -1.78], [-1.259, 1.259, -1.78], [-1.259, 3.777, -1.78], [-6.294, 6.294, -1.78], [-8.812, 3.777, -1.78], [1.259, 3.777, -1.78], [-6.294, 2.518, -0.89], [-6.294, 5.036, -0.89], [-3.777, 2.518, -0.89], [-3.777, 5.036, -0.89], [-1.259, 2.518, -0.89], [-1.259, 5.036, -0.89], [-8.812, 2.518, -0.89], [1.259, 2.518, -0.89], [1.259, 5.036, -0.89], [-2.518, 5.036, 0.0], [-5.036, 2.518, 0.0], [0.0, 5.036, 0.0], [-2.518, 2.518, 0.0], [0.0, 0.0, 0.0], [0.0, 2.518, 0.0], [-5.036, 5.036, 0.0], [-7.553, 2.518, 0.0], [-7.553, 5.036, 0.0], [-2.518, 6.294, 0.89], [-5.036, 3.777, 0.89], [-2.518, 1.259, 0.89], [-2.518, 3.777, 0.89], [0.0, 1.259, 0.89], [0.0, 3.777, 0.89], [-5.036, 6.294, 0.89], [-7.553, 3.777, 0.89], [-7.553, 6.294, 0.89], [-1.259, 3.777, 1.78], [-3.777, 1.259, 1.78], [1.259, 3.777, 1.78], [-1.259, 1.259, 1.78], [-6.294, 6.294, 1.78], [-8.812, 3.777, 1.78], [-3.777, 3.777, 1.78], [-3.777, 6.294, 1.78], [-6.294, 3.777, 1.78], [-1.259, 5.036, 2.67], [-3.777, 2.518, 2.67], [1.259, 5.036, 2.67], [-1.259, 2.518, 2.67], [-8.812, 2.518, 2.67], [1.259, 2.518, 2.67], [-3.777, 5.036, 2.67], [-6.294, 2.518, 2.67], [-6.294, 5.036, 2.67], [0.0, 2.518, 3.561], [0.0, 5.036, 3.561], [-7.553, 5.036, 3.561], [0.0, 0.0, 3.561], [-5.036, 5.036, 3.561], [-7.553, 2.518, 3.561], [-2.518, 2.518, 3.561], [-2.518, 5.036, 3.561], [-5.036, 2.518, 3.561], [-2.519, 1.26, 4.447], [-7.551, 3.788, 4.447], [-0.002, 1.266, 4.446], [-5.039, 6.281, 4.449], [-2.517, 6.29, 4.447], [-7.56, 6.286, 4.453], [-0.002, 3.774, 4.456], [-5.032, 3.785, 4.454], [-2.512, 3.778, 4.455], [-1.257, 1.263, 5.335], [-3.778, 1.257, 5.335], [-8.809, 3.786, 5.33], [-3.781, 6.284, 5.336], [-6.299, 6.28, 5.338], [-6.294, 3.785, 5.339], [1.251, 3.769, 5.351], [-1.257, 3.778, 5.352], [-3.767, 3.784, 5.348], [-8.813, 2.517, 6.173], [-6.298, 2.517, 6.182], [1.24, 5.04, 6.206], [-3.757, 2.517, 6.207], [-1.284, 5.038, 6.239], [-1.23, 2.52, 6.246], [-8.801, 5.032, 6.276], [-3.788, 5.032, 6.276], [-6.297, 5.029, 6.282], [-0.001, 0.005, 7.023], [-7.562, 2.517, 7.037], [-5.032, 2.513, 7.028], [-0.056, 5.056, 7.103], [-2.466, 2.508, 7.114], [0.037, 2.518, 7.184], [-2.536, 5.036, 7.18], [-5.044, 5.019, 7.202], [-7.556, 5.033, 7.214], [0.002, 1.175, 7.99], [-5.044, 6.36, 7.998], [-2.521, 1.274, 8.007], [-7.548, 6.395, 8.026], [-5.039, 3.66, 8.019], [-5.035, 1.34, 8.01], [-7.561, 3.686, 8.052], [0.004, 3.847, 8.068], [-2.485, 3.709, 8.068], [-1.248, 0.954, 8.797], [-6.315, 1.66, 8.822], [-6.279, 6.679, 8.839], [1.258, 4.258, 8.863], [-6.295, 3.316, 8.865], [-3.813, 3.298, 8.888], [-8.851, 3.309, 8.873], [-3.777, 1.662, 8.889], [-1.199, 3.806, 8.981], [-2.76, 4.945, 10.073], [-9.054, 3.731, 10.333], [-7.74, 5.491, 10.495], [-0.721, 2.368, 10.519], [0.124, 5.303, 10.646], [-5.401, 4.112, 10.666], [-7.463, 2.085, 10.801], [-4.469, 2.296, 12.25], [-9.582, 3.268, 12.497], [-3.744, 5.221, 12.597], [1.048, 3.692, 12.733], [-1.607, 3.634, 12.897], [-6.386, 4.891, 13.195], [-2.116, 0.88, 14.332], [-7.106, 2.166, 14.435], [-2.168, 5.868, 14.753], [-7.384, 7.045, 14.906], [-4.055, 3.664, 15.099], [1.036, 2.317, 15.178], [-1.248, 3.945, 16.525], [-6.229, 5.113, 16.61], [-2.893, 1.732, 16.8], [-8.111, 2.909, 16.956], [-5.693, 1.575, 17.274], [-0.611, 0.342, 17.372]]}}, {"contact_face": "(310)", "contact_strains_percent": [1.9, -3.6], "area_angstrom2": 57.1, "formula": "C199Rh12Zr26", "electron_barrier_eV": 3.74, "hole_barrier_eV": 1.55, "interface_energy_J_per_m2": 3.16, "k_mesh": [6, 4, 1], "largest_force_eV_per_angstrom": 0.23, "relaxation_settled": true, "thickest_mixed_layer_angstrom": 0.4, "contact_atoms": 38, "contact_atoms_over_3.6_angstrom_from_the_semiconductors": 23, "structure_from_the_learned_potential": {"lattice_angstrom": [[2.518, 5.035, 0.0], [-10.071, 2.518, 0.0], [0.517, -1.444, 33.229]], "species": ["Zr", "Zr", "Rh", "Rh", "Zr", "Zr", "Zr", "Rh", "Rh", "Zr", "Zr", "C", "Zr", "Zr", "C", "C", "C", "C", "C", "C", "C", "C", "C", "C", "C", "C", "C", "C", "C", "C", "C", "C", "C", "C", "C", "C", "C", "C", "C", "C", "C", "C", "C", "C", "C", "C", "C", "C", "C", "C", "C", "C", "C", "C", "C", "C", "C", "C", "C", "C", "C", "C", "C", "C", "C", "C", "C", "C", "C", "C", "C", "C", "C", "C", "C", "C", "C", "C", "C", "C", "C", "C", "C", "C", "C", "C", "C", "C", "C", "C", "C", "C", "C", "C", "C", "C", "C", "C", "C", "C", "C", "C", "C", "C", "C", "C", "C", "C", "C", "C", "C", "C", "C", "C", "C", "C", "C", "C", "C", "C", "C", "C", "C", "C", "C", "C", "C", "C", "C", "C", "C", "C", "C", "C", "C", "C", "C", "C", "C", "C", "C", "C", "C", "C", "C", "C", "C", "C", "C", "C", "C", "C", "C", "C", "C", "C", "C", "C", "C", "C", "C", "C", "C", "C", "C", "C", "C", "C", "C", "C", "C", "C", "C", "C", "C", "C", "C", "C", "C", "C", "C", "C", "C", "C", "C", "C", "C", "C", "C", "C", "C", "C", "C", "C", "C", "C", "C", "C", "C", "C", "C", "C", "C", "C", "C", "C", "C", "C", "C", "C", "C", "C", "Zr", "Zr", "Zr", "Zr", "Rh", "Zr", "Rh", "Zr", "Zr", "Rh", "Rh", "Zr", "Zr", "Zr", "Zr", "Rh", "Rh", "Zr", "Zr", "Zr", "Zr", "Rh", "Rh", "Zr", "Zr"], "cartesian_positions_angstrom": [[-2.44, 4.991, -14.275], [0.525, 3.346, -14.212], [-5.052, 4.959, -13.861], [-6.144, 2.472, -13.828], [-8.989, 2.453, -13.717], [-2.089, 1.538, -13.553], [-7.107, 4.633, -11.988], [1.376, 4.557, -12.038], [-0.153, 2.124, -11.798], [-3.992, 6.099, -11.62], [-4.073, 2.983, -11.551], [-2.28, 1.348, -11.29], [-1.292, 4.63, -11.252], [-8.959, 2.517, -10.73], [-5.001, 1.264, -9.916], [-2.481, 1.708, -9.803], [-5.044, 4.26, -9.781], [-2.538, 3.379, -9.728], [-7.557, 5.818, -9.722], [-7.562, 4.209, -9.701], [0.002, 3.275, -9.713], [-5.053, 5.897, -9.665], [-0.007, 1.722, -9.65], [-3.794, 1.295, -9.004], [-3.737, 6.255, -8.962], [-3.777, 3.773, -8.924], [-6.294, 3.889, -8.918], [1.253, 3.678, -8.923], [-1.271, 3.684, -8.913], [-1.262, 1.349, -8.901], [-6.288, 6.189, -8.845], [-8.808, 3.887, -8.845], [1.259, 5.03, -8.095], [-6.295, 2.544, -8.096], [-1.243, 5.024, -8.08], [-8.823, 2.519, -8.042], [-3.845, 2.516, -8.018], [-3.705, 5.024, -8.016], [-1.287, 2.507, -7.916], [-6.286, 5.025, -7.892], [1.256, 2.536, -7.885], [0.001, 5.036, -7.172], [-7.545, 2.526, -7.169], [2.513, 5.042, -7.148], [-5.059, 2.516, -7.141], [-2.492, 5.029, -7.134], [-2.553, 2.515, -7.104], [-5.0, 5.032, -7.094], [-0.017, 2.537, -7.058], [-7.552, 5.029, -7.046], [-5.038, 1.257, -6.244], [-2.541, 1.253, -6.237], [-5.018, 6.307, -6.241], [-5.03, 3.771, -6.225], [-2.52, 3.774, -6.228], [0.005, 3.8, -6.218], [-0.005, 1.263, -6.219], [-7.546, 3.757, -6.212], [-7.551, 6.301, -6.219], [-1.269, 1.254, -5.346], [-3.79, 1.247, -5.344], [-8.81, 3.76, -5.333], [-6.286, 6.303, -5.343], [-3.775, 3.77, -5.336], [-3.774, 6.29, -5.343], [-1.259, 3.78, -5.34], [1.262, 3.796, -5.328], [-6.286, 3.767, -5.33], [-1.26, 2.517, -4.453], [-8.814, 5.038, -4.452], [-6.294, 5.036, -4.451], [-1.264, 5.031, -4.447], [-3.772, 2.51, -4.45], [-3.778, 5.027, -4.448], [-6.289, 2.511, -4.446], [1.253, 5.044, -4.443], [-8.807, 2.512, -4.442], [-7.553, 2.518, -3.561], [-7.553, 5.036, -3.561], [-5.036, 2.518, -3.561], [-5.036, 5.036, -3.561], [-2.518, 2.518, -3.561], [-2.518, 5.036, -3.561], [0.0, 0.0, -3.561], [0.0, 2.518, -3.561], [0.0, 5.036, -3.561], [-7.553, 3.777, -2.67], [-7.553, 6.294, -2.67], [-5.036, 3.777, -2.67], [-5.036, 6.294, -2.67], [-2.518, 3.777, -2.67], [-5.036, 1.259, -2.67], [0.0, 1.259, -2.67], [0.0, 3.777, -2.67], [-2.518, 1.259, -2.67], [-3.777, 6.294, -1.78], [-6.294, 3.777, -1.78], [-3.777, 1.259, -1.78], [-3.777, 3.777, -1.78], [-1.259, 1.259, -1.78], [-1.259, 3.777, -1.78], [-6.294, 6.294, -1.78], [-8.812, 3.777, -1.78], [1.259, 3.777, -1.78], [-6.294, 2.518, -0.89], [-6.294, 5.036, -0.89], [-3.777, 2.518, -0.89], [-3.777, 5.036, -0.89], [-1.259, 2.518, -0.89], [-1.259, 5.036, -0.89], [-8.812, 2.518, -0.89], [1.259, 2.518, -0.89], [1.259, 5.036, -0.89], [-2.518, 5.036, 0.0], [-5.036, 2.518, 0.0], [0.0, 5.036, 0.0], [-2.518, 2.518, 0.0], [0.0, 0.0, 0.0], [0.0, 2.518, 0.0], [-5.036, 5.036, 0.0], [-7.553, 2.518, 0.0], [-7.553, 5.036, 0.0], [-2.518, 6.294, 0.89], [-5.036, 3.777, 0.89], [-2.518, 1.259, 0.89], [-2.518, 3.777, 0.89], [0.0, 1.259, 0.89], [0.0, 3.777, 0.89], [-5.036, 6.294, 0.89], [-7.553, 3.777, 0.89], [-7.553, 6.294, 0.89], [-1.259, 3.777, 1.78], [-3.777, 1.259, 1.78], [1.259, 3.777, 1.78], [-1.259, 1.259, 1.78], [-6.294, 6.294, 1.78], [-8.812, 3.777, 1.78], [-3.777, 3.777, 1.78], [-3.777, 6.294, 1.78], [-6.294, 3.777, 1.78], [-1.259, 5.036, 2.67], [-3.777, 2.518, 2.67], [1.259, 5.036, 2.67], [-1.259, 2.518, 2.67], [-8.812, 2.518, 2.67], [1.259, 2.518, 2.67], [-3.777, 5.036, 2.67], [-6.294, 2.518, 2.67], [-6.294, 5.036, 2.67], [0.0, 2.518, 3.561], [0.0, 5.036, 3.561], [-7.553, 5.036, 3.561], [0.0, 0.0, 3.561], [-5.036, 5.036, 3.561], [-7.553, 2.518, 3.561], [-2.518, 2.518, 3.561], [-2.518, 5.036, 3.561], [-5.036, 2.518, 3.561], [-2.52, 6.296, 4.441], [-2.525, 1.262, 4.441], [-7.559, 6.282, 4.444], [0.009, 1.274, 4.447], [-5.031, 6.289, 4.45], [-0.009, 3.766, 4.458], [-2.536, 3.774, 4.451], [-7.542, 3.785, 4.454], [-5.031, 3.778, 4.455], [-1.259, 1.263, 5.316], [1.257, 3.771, 5.333], [-3.773, 6.296, 5.335], [-3.784, 1.246, 5.332], [-8.797, 3.79, 5.337], [-6.297, 6.288, 5.331], [-1.287, 3.768, 5.347], [-3.784, 3.763, 5.358], [-6.28, 3.786, 5.352], [1.25, 5.038, 6.16], [-8.812, 2.52, 6.173], [-1.297, 5.03, 6.211], [-6.273, 2.518, 6.208], [-3.814, 5.037, 6.233], [-3.756, 2.494, 6.244], [-1.268, 2.506, 6.265], [-8.805, 5.043, 6.279], [-6.298, 5.047, 6.278], [-0.014, 5.046, 7.004], [2.507, 5.023, 7.008], [-7.541, 2.538, 7.031], [-4.977, 2.489, 7.106], [-2.605, 5.039, 7.117], [-0.002, 2.515, 7.163], [-5.054, 5.047, 7.173], [-2.511, 2.498, 7.196], [-7.546, 5.046, 7.224], [-0.004, 1.149, 7.974], [-0.005, 3.883, 7.966], [-5.024, 6.403, 8.018], [-2.524, 1.158, 8.018], [-7.56, 6.403, 8.041], [-2.515, 6.284, 8.045], [-5.005, 3.721, 8.053], [-7.53, 3.693, 8.059], [-2.554, 3.811, 8.07], [-8.8, 3.305, 8.818], [-1.243, 4.186, 8.8], [-1.263, 0.832, 8.81], [1.249, 4.262, 8.843], [-6.313, 6.791, 8.84], [-6.29, 1.686, 8.847], [-6.262, 3.362, 8.877], [-1.252, 5.821, 8.894], [-3.816, 3.734, 8.974], [0.141, 2.502, 9.868], [-5.26, 5.175, 10.131], [-4.978, 2.018, 10.644], [-2.426, 3.897, 10.711], [-8.953, 2.736, 10.991], [0.613, 5.463, 11.033], [-7.848, 5.519, 11.364], [-7.204, 3.436, 12.752], [-0.149, 2.558, 12.858], [-2.963, 2.53, 12.936], [-1.583, 5.094, 12.991], [-4.265, 4.994, 13.181], [-7.22, 6.687, 13.536], [0.493, 5.526, 14.78], [-4.878, 2.096, 14.724], [-7.509, 1.973, 15.096], [-6.222, 4.496, 15.108], [-9.016, 4.415, 15.538], [-1.926, 3.597, 15.435], [-4.246, 4.994, 16.912], [-7.18, 6.65, 16.878], [0.158, 4.024, 17.217], [-1.084, 1.5, 17.258], [-3.798, 1.414, 17.52], [-6.65, 3.077, 17.598]]}, "structure_relaxed_in_r2scan": {"lattice_angstrom": [[2.518, 5.035, 0.0], [-10.071, 2.518, 0.0], [0.533, -1.337, 33.215]], "species": ["Zr", "Zr", "Rh", "Rh", "Zr", "Zr", "Zr", "Rh", "Rh", "Zr", "Zr", "C", "Zr", "Zr", "C", "C", "C", "C", "C", "C", "C", "C", "C", "C", "C", "C", "C", "C", "C", "C", "C", "C", "C", "C", "C", "C", "C", "C", "C", "C", "C", "C", "C", "C", "C", "C", "C", "C", "C", "C", "C", "C", "C", "C", "C", "C", "C", "C", "C", "C", "C", "C", "C", "C", "C", "C", "C", "C", "C", "C", "C", "C", "C", "C", "C", "C", "C", "C", "C", "C", "C", "C", "C", "C", "C", "C", "C", "C", "C", "C", "C", "C", "C", "C", "C", "C", "C", "C", "C", "C", "C", "C", "C", "C", "C", "C", "C", "C", "C", "C", "C", "C", "C", "C", "C", "C", "C", "C", "C", "C", "C", "C", "C", "C", "C", "C", "C", "C", "C", "C", "C", "C", "C", "C", "C", "C", "C", "C", "C", "C", "C", "C", "C", "C", "C", "C", "C", "C", "C", "C", "C", "C", "C", "C", "C", "C", "C", "C", "C", "C", "C", "C", "C", "C", "C", "C", "C", "C", "C", "C", "C", "C", "C", "C", "C", "C", "C", "C", "C", "C", "C", "C", "C", "C", "C", "C", "C", "C", "C", "C", "C", "C", "C", "C", "C", "C", "C", "C", "C", "C", "C", "C", "C", "C", "C", "C", "C", "C", "C", "C", "C", "C", "Zr", "Zr", "Zr", "Zr", "Rh", "Zr", "Rh", "Zr", "Zr", "Rh", "Rh", "Zr", "Zr", "Zr", "Zr", "Rh", "Rh", "Zr", "Zr", "Zr", "Zr", "Rh", "Rh", "Zr", "Zr"], "cartesian_positions_angstrom": [[-2.422, 4.955, -14.219], [0.524, 3.297, -14.231], [-5.026, 4.904, -13.957], [-6.134, 2.433, -13.871], [-8.991, 2.39, -13.755], [-2.128, 1.453, -13.605], [-7.138, 4.672, -12.021], [1.332, 4.559, -12.008], [-0.288, 2.204, -11.705], [-4.055, 6.047, -11.683], [-4.058, 2.947, -11.618], [-2.25, 1.348, -11.272], [-1.33, 4.714, -11.238], [-8.961, 2.509, -10.823], [-5.024, 1.26, -9.931], [-2.476, 1.701, -9.78], [-5.032, 4.237, -9.813], [-2.546, 3.373, -9.73], [-7.554, 5.828, -9.741], [-7.56, 4.207, -9.726], [-0.001, 3.274, -9.713], [-5.05, 5.914, -9.694], [-0.009, 1.733, -9.656], [-3.796, 1.298, -8.996], [-3.748, 6.27, -8.972], [-3.78, 3.785, -8.925], [-6.293, 3.878, -8.941], [1.265, 3.681, -8.931], [-1.272, 3.678, -8.901], [-1.262, 1.347, -8.891], [-6.291, 6.194, -8.858], [-8.806, 3.883, -8.859], [1.259, 5.031, -8.098], [-6.304, 2.54, -8.099], [-1.242, 5.024, -8.086], [-8.815, 2.521, -8.053], [-3.842, 2.529, -8.022], [-3.712, 5.033, -8.02], [-1.279, 2.511, -7.91], [-6.286, 5.022, -7.915], [1.264, 2.533, -7.897], [0.003, 5.03, -7.171], [-7.549, 2.524, -7.161], [2.516, 5.033, -7.156], [-5.062, 2.52, -7.147], [-2.494, 5.035, -7.142], [-2.549, 2.522, -7.1], [-5.007, 5.029, -7.104], [-0.007, 2.52, -7.058], [-7.546, 5.037, -7.054], [-5.038, 1.261, -6.249], [-2.531, 1.252, -6.244], [-5.018, 6.298, -6.242], [-5.031, 3.772, -6.228], [-2.519, 3.782, -6.228], [-0.002, 3.787, -6.223], [-0.008, 1.246, -6.222], [-7.551, 3.767, -6.218], [-7.552, 6.306, -6.216], [-1.267, 1.25, -5.341], [-3.783, 1.256, -5.352], [-8.814, 3.758, -5.336], [-6.286, 6.305, -5.343], [-3.774, 3.775, -5.34], [-3.771, 6.295, -5.345], [-1.262, 3.787, -5.338], [1.256, 3.787, -5.334], [-6.29, 3.771, -5.338], [-1.26, 2.519, -4.453], [-8.812, 5.031, -4.452], [-6.294, 5.037, -4.453], [-1.264, 5.041, -4.45], [-3.773, 2.515, -4.453], [-3.779, 5.034, -4.451], [-6.289, 2.517, -4.449], [1.255, 5.035, -4.446], [-8.809, 2.514, -4.443], [-7.553, 2.518, -3.561], [-7.553, 5.036, -3.561], [-5.036, 2.518, -3.561], [-5.036, 5.036, -3.561], [-2.518, 2.518, -3.561], [-2.518, 5.036, -3.561], [0.0, 0.0, -3.561], [0.0, 2.518, -3.561], [0.0, 5.036, -3.561], [-7.553, 3.777, -2.67], [-7.553, 6.294, -2.67], [-5.036, 3.777, -2.67], [-5.036, 6.294, -2.67], [-2.518, 3.777, -2.67], [-5.036, 1.259, -2.67], [0.0, 1.259, -2.67], [0.0, 3.777, -2.67], [-2.518, 1.259, -2.67], [-3.777, 6.294, -1.78], [-6.294, 3.777, -1.78], [-3.777, 1.259, -1.78], [-3.777, 3.777, -1.78], [-1.259, 1.259, -1.78], [-1.259, 3.777, -1.78], [-6.294, 6.294, -1.78], [-8.812, 3.777, -1.78], [1.259, 3.777, -1.78], [-6.294, 2.518, -0.89], [-6.294, 5.036, -0.89], [-3.777, 2.518, -0.89], [-3.777, 5.036, -0.89], [-1.259, 2.518, -0.89], [-1.259, 5.036, -0.89], [-8.812, 2.518, -0.89], [1.259, 2.518, -0.89], [1.259, 5.036, -0.89], [-2.518, 5.036, 0.0], [-5.036, 2.518, 0.0], [0.0, 5.036, 0.0], [-2.518, 2.518, 0.0], [0.0, 0.0, 0.0], [0.0, 2.518, 0.0], [-5.036, 5.036, 0.0], [-7.553, 2.518, 0.0], [-7.553, 5.036, 0.0], [-2.518, 6.294, 0.89], [-5.036, 3.777, 0.89], [-2.518, 1.259, 0.89], [-2.518, 3.777, 0.89], [0.0, 1.259, 0.89], [0.0, 3.777, 0.89], [-5.036, 6.294, 0.89], [-7.553, 3.777, 0.89], [-7.553, 6.294, 0.89], [-1.259, 3.777, 1.78], [-3.777, 1.259, 1.78], [1.259, 3.777, 1.78], [-1.259, 1.259, 1.78], [-6.294, 6.294, 1.78], [-8.812, 3.777, 1.78], [-3.777, 3.777, 1.78], [-3.777, 6.294, 1.78], [-6.294, 3.777, 1.78], [-1.259, 5.036, 2.67], [-3.777, 2.518, 2.67], [1.259, 5.036, 2.67], [-1.259, 2.518, 2.67], [-8.812, 2.518, 2.67], [1.259, 2.518, 2.67], [-3.777, 5.036, 2.67], [-6.294, 2.518, 2.67], [-6.294, 5.036, 2.67], [0.0, 2.518, 3.561], [0.0, 5.036, 3.561], [-7.553, 5.036, 3.561], [0.0, 0.0, 3.561], [-5.036, 5.036, 3.561], [-7.553, 2.518, 3.561], [-2.518, 2.518, 3.561], [-2.518, 5.036, 3.561], [-5.036, 2.518, 3.561], [-2.524, 6.295, 4.445], [-2.517, 1.263, 4.445], [-7.558, 6.284, 4.449], [0.001, 1.272, 4.447], [-5.034, 6.288, 4.448], [-0.002, 3.765, 4.457], [-2.522, 3.774, 4.457], [-7.552, 3.786, 4.455], [-5.037, 3.78, 4.457], [-1.258, 1.266, 5.331], [1.259, 3.764, 5.344], [-3.779, 6.29, 5.336], [-3.78, 1.262, 5.326], [-8.809, 3.789, 5.339], [-6.296, 6.281, 5.334], [-1.272, 3.774, 5.352], [-3.779, 3.776, 5.35], [-6.288, 3.786, 5.354], [1.25, 5.038, 6.176], [-8.806, 2.518, 6.174], [-1.295, 5.046, 6.209], [-6.27, 2.513, 6.21], [-3.801, 5.038, 6.246], [-3.749, 2.508, 6.239], [-1.268, 2.51, 6.269], [-8.81, 5.032, 6.285], [-6.3, 5.043, 6.288], [-0.021, 5.046, 7.022], [2.516, 5.027, 7.017], [-7.539, 2.533, 7.034], [-4.97, 2.494, 7.103], [-2.587, 5.045, 7.131], [-0.005, 2.512, 7.17], [-5.049, 5.042, 7.178], [-2.512, 2.497, 7.201], [-7.553, 5.045, 7.233], [-0.009, 1.157, 7.984], [-0.011, 3.877, 7.971], [-5.029, 6.401, 8.007], [-2.53, 1.16, 8.037], [-7.567, 6.401, 8.052], [-2.526, 6.29, 8.042], [-5.01, 3.709, 8.046], [-7.529, 3.694, 8.056], [-2.548, 3.8, 8.069], [-8.794, 3.308, 8.821], [-1.247, 4.162, 8.812], [-1.271, 0.837, 8.83], [1.239, 4.255, 8.855], [-6.308, 6.801, 8.84], [-6.301, 1.679, 8.853], [-6.263, 3.344, 8.885], [-1.271, 5.825, 8.923], [-3.806, 3.751, 8.981], [0.149, 2.509, 9.951], [-5.216, 5.176, 10.122], [-4.985, 2.022, 10.68], [-2.417, 3.92, 10.713], [-8.924, 2.69, 10.889], [0.674, 5.403, 11.083], [-7.79, 5.524, 11.456], [-7.18, 3.435, 12.745], [-0.157, 2.592, 12.907], [-2.919, 2.511, 12.929], [-1.573, 5.082, 12.994], [-4.282, 5.037, 13.091], [-7.229, 6.672, 13.647], [0.524, 5.536, 14.815], [-4.856, 2.122, 14.632], [-7.477, 2.005, 15.035], [-6.212, 4.521, 15.063], [-9.031, 4.444, 15.58], [-1.939, 3.624, 15.417], [-4.307, 5.105, 16.918], [-7.207, 6.677, 16.936], [0.064, 4.107, 17.225], [-1.174, 1.585, 17.284], [-3.815, 1.501, 17.462], [-6.746, 3.201, 17.569]]}}, {"contact_face": "(211)", "contact_strains_percent": [5.8, 3.9], "area_angstrom2": 50.7, "formula": "C169Rh9Zr20", "electron_barrier_eV": 4.04, "hole_barrier_eV": 1.26, "interface_energy_J_per_m2": 3.01, "rough_electron_barriers_at_the_semiconductors_upper_and_lower_faces_from_the_field_in_its_middle_eV": [4.2, 3.88], "k_mesh": [6, 4, 1], "largest_force_eV_per_angstrom": 0.225, "relaxation_settled": true, "thickest_mixed_layer_angstrom": 0.3, "contact_atoms": 29, "contact_atoms_over_3.6_angstrom_from_the_semiconductors": 16, "structure_from_the_learned_potential": {"lattice_angstrom": [[-2.518, 5.035, 0.0], [-7.553, -5.035, 0.0], [-2.881, 0.484, 30.926]], "species": ["Zr", "Zr", "Zr", "Rh", "Rh", "Zr", "Zr", "Zr", "Rh", "Zr", "C", "C", "C", "C", "C", "C", "C", "C", "C", "C", "C", "C", "C", "C", "C", "C", "C", "C", "C", "C", "C", "C", "C", "C", "C", "C", "C", "C", "C", "C", "C", "C", "C", "C", "C", "C", "C", "C", "C", "C", "C", "C", "C", "C", "C", "C", "C", "C", "C", "C", "C", "C", "C", "C", "C", "C", "C", "C", "C", "C", "C", "C", "C", "C", "C", "C", "C", "C", "C", "C", "C", "C", "C", "C", "C", "C", "C", "C", "C", "C", "C", "C", "C", "C", "C", "C", "C", "C", "C", "C", "C", "C", "C", "C", "C", "C", "C", "C", "C", "C", "C", "C", "C", "C", "C", "C", "C", "C", "C", "C", "C", "C", "C", "C", "C", "C", "C", "C", "C", "C", "C", "C", "C", "C", "C", "C", "C", "C", "C", "C", "C", "C", "C", "C", "C", "C", "C", "C", "C", "C", "C", "C", "C", "C", "C", "C", "C", "C", "C", "C", "C", "C", "C", "C", "C", "C", "C", "C", "C", "C", "C", "C", "C", "C", "C", "C", "C", "C", "Zr", "Zr", "C", "Zr", "Zr", "Rh", "Zr", "Rh", "Zr", "Zr", "Zr", "Rh", "Rh", "Zr", "Zr", "Zr", "Zr", "Rh", "Rh", "Zr"], "cartesian_positions_angstrom": [[-5.229, -1.985, -14.054], [-4.433, 3.1, -14.014], [-1.007, 1.602, -13.688], [-6.055, 0.8, -13.443], [-5.959, -3.875, -12.219], [-3.912, 0.396, -11.931], [-6.9, -1.229, -11.605], [-0.894, -0.475, -11.465], [-2.197, 2.245, -11.417], [-6.24, 2.382, -11.154], [-7.664, -3.37, -11.124], [-5.028, -0.819, -9.808], [-7.577, 0.801, -9.774], [-7.583, -3.857, -9.784], [-2.517, -0.847, -9.787], [-5.017, 0.849, -9.773], [-2.497, 0.899, -9.728], [-2.467, 3.832, -9.733], [-7.587, -0.792, -9.656], [-6.308, -3.838, -8.955], [-6.288, 1.179, -8.935], [-3.77, -1.17, -8.944], [-3.754, 3.819, -8.936], [-6.292, -1.147, -8.925], [-3.784, 1.175, -8.911], [-1.247, 1.213, -8.894], [-8.813, -1.199, -8.884], [-6.281, -2.499, -8.1], [-6.295, 2.527, -8.095], [-3.792, 2.504, -8.076], [-1.25, 2.524, -8.035], [-1.231, -0.001, -7.956], [-8.853, 0.02, -7.944], [-6.286, 0.014, -7.928], [-3.779, -0.001, -7.935], [-5.034, -2.508, -7.172], [-7.542, -2.514, -7.152], [-5.04, 2.51, -7.166], [-2.518, 2.526, -7.152], [-7.567, 0.012, -7.094], [-5.031, 0.009, -7.074], [-2.512, -0.008, -7.092], [-0.006, 0.001, -7.076], [-7.554, -1.257, -6.228], [-7.562, 1.274, -6.233], [-2.516, 1.272, -6.234], [-2.516, -1.274, -6.23], [-5.031, -1.266, -6.232], [-7.554, -3.765, -6.224], [-5.028, 1.273, -6.221], [-2.522, 3.771, -6.22], [-6.29, -1.265, -5.338], [-3.779, 3.765, -5.341], [-3.776, -1.263, -5.342], [-1.258, 1.277, -5.337], [-3.77, 1.269, -5.334], [-6.3, -3.764, -5.337], [-6.294, 1.27, -5.344], [-8.82, -1.266, -5.34], [-6.297, 0.006, -4.452], [-1.262, 0.001, -4.46], [-8.807, 0.004, -4.452], [-3.776, 0.001, -4.449], [-3.775, -2.515, -4.455], [-6.294, -2.517, -4.448], [-3.778, 2.526, -4.446], [-1.262, 2.52, -4.445], [-2.518, 0.0, -3.561], [-2.518, 2.518, -3.561], [-10.071, 0.0, -3.561], [-7.553, -2.518, -3.561], [-7.553, 0.0, -3.561], [-5.036, -2.518, -3.561], [-5.036, 0.0, -3.561], [-5.036, 2.518, -3.561], [-2.518, 1.259, -2.67], [-2.518, 3.777, -2.67], [-7.553, -3.777, -2.67], [-7.553, -1.259, -2.67], [-7.553, 1.259, -2.67], [-5.036, -1.259, -2.67], [-5.036, 1.259, -2.67], [-2.518, -1.259, -2.67], [-3.777, 3.777, -1.78], [-1.259, 1.259, -1.78], [-8.812, -1.259, -1.78], [-6.294, -3.777, -1.78], [-6.294, -1.259, -1.78], [-6.294, 1.259, -1.78], [-3.777, -1.259, -1.78], [-3.777, 1.259, -1.78], [-1.259, 0.0, -0.89], [-1.259, 2.518, -0.89], [-8.812, 0.0, -0.89], [-6.294, -2.518, -0.89], [-6.294, 0.0, -0.89], [-6.294, 2.518, -0.89], [-3.777, 0.0, -0.89], [-3.777, 2.518, -0.89], [-2.518, 2.518, 0.0], [-10.071, 0.0, 0.0], [-7.553, -2.518, 0.0], [-7.553, 0.0, 0.0], [-5.036, -2.518, 0.0], [-5.036, 0.0, 0.0], [-5.036, 2.518, 0.0], [-2.518, 0.0, 0.0], [-2.518, 3.777, 0.89], [-7.553, -3.777, 0.89], [-7.553, -1.259, 0.89], [-7.553, 1.259, 0.89], [-5.036, -1.259, 0.89], [-5.036, 1.259, 0.89], [-2.518, -1.259, 0.89], [-2.518, 1.259, 0.89], [-1.259, 1.259, 1.78], [-8.812, -1.259, 1.78], [-6.294, -3.777, 1.78], [-6.294, -1.259, 1.78], [-6.294, 1.259, 1.78], [-3.777, -1.259, 1.78], [-3.777, 1.259, 1.78], [-3.777, 3.777, 1.78], [-8.812, -2.518, 2.67], [-8.812, 0.0, 2.67], [-6.294, -2.518, 2.67], [-6.294, 0.0, 2.67], [-6.294, 2.518, 2.67], [-3.777, 0.0, 2.67], [-3.777, 2.518, 2.67], [-1.259, 0.0, 2.67], [-10.071, 0.0, 3.561], [-7.553, -2.518, 3.561], [-7.553, 0.0, 3.561], [-5.036, -2.518, 3.561], [-5.036, 0.0, 3.561], [-5.036, 2.518, 3.561], [-2.518, 0.0, 3.561], [-2.518, 2.518, 3.561], [-5.039, -1.265, 4.432], [-5.044, 1.258, 4.434], [-2.511, -1.246, 4.443], [-7.556, 1.249, 4.441], [-7.556, -1.274, 4.453], [-2.527, 1.268, 4.451], [-2.52, 3.785, 4.466], [-7.56, -3.78, 4.46], [-3.781, -1.248, 5.305], [-6.296, 1.242, 5.306], [-3.793, 1.283, 5.33], [-6.293, -1.286, 5.318], [-3.784, 3.778, 5.364], [-6.29, -3.778, 5.36], [-8.806, -1.252, 5.361], [-1.268, 1.257, 5.358], [-3.765, -2.524, 6.137], [-3.785, 0.076, 6.192], [-6.274, -0.06, 6.188], [-6.28, -2.534, 6.252], [-1.28, 2.508, 6.253], [-8.798, 0.017, 6.263], [-3.799, 2.525, 6.272], [-1.285, -0.012, 6.285], [-5.026, 0.008, 7.069], [-2.598, -0.03, 7.108], [-5.113, 2.504, 7.12], [-4.945, -2.534, 7.12], [-2.527, 2.532, 7.131], [-7.487, -0.027, 7.143], [-7.545, -2.533, 7.195], [-7.533, -5.012, 7.206], [-5.375, 1.233, 7.86], [-4.602, -1.212, 7.905], [-3.038, -1.22, 7.91], [-7.123, 1.228, 7.982], [-7.567, -1.244, 8.002], [-2.555, 3.721, 8.014], [-7.603, -3.794, 8.119], [-2.19, 1.193, 9.041], [-6.172, -2.301, 9.295], [-3.012, 3.61, 9.333], [-8.65, -0.224, 9.692], [-5.588, 1.433, 9.957], [-3.837, -1.044, 9.977], [-3.652, 3.64, 11.374], [-6.337, -0.685, 11.448], [-7.956, -3.03, 12.015], [-4.78, -2.911, 12.226], [-3.687, 0.404, 12.397], [-8.87, -0.363, 12.558], [-1.33, 0.109, 13.776], [-6.383, -0.663, 14.067], [-2.232, 2.836, 14.372], [-5.404, 2.808, 14.464], [-6.438, -3.777, 14.861], [-3.857, 0.442, 15.049], [-6.425, 0.864, 16.222], [-1.466, 0.065, 16.547]]}, "structure_relaxed_in_r2scan": {"lattice_angstrom": [[-2.518, 5.035, 0.0], [-7.553, -5.035, 0.0], [-3.06, 0.768, 30.861]], "species": ["Zr", "Zr", "Zr", "Rh", "Rh", "Zr", "Zr", "Zr", "Rh", "Zr", "C", "C", "C", "C", "C", "C", "C", "C", "C", "C", "C", "C", "C", "C", "C", "C", "C", "C", "C", "C", "C", "C", "C", "C", "C", "C", "C", "C", "C", "C", "C", "C", "C", "C", "C", "C", "C", "C", "C", "C", "C", "C", "C", "C", "C", "C", "C", "C", "C", "C", "C", "C", "C", "C", "C", "C", "C", "C", "C", "C", "C", "C", "C", "C", "C", "C", "C", "C", "C", "C", "C", "C", "C", "C", "C", "C", "C", "C", "C", "C", "C", "C", "C", "C", "C", "C", "C", "C", "C", "C", "C", "C", "C", "C", "C", "C", "C", "C", "C", "C", "C", "C", "C", "C", "C", "C", "C", "C", "C", "C", "C", "C", "C", "C", "C", "C", "C", "C", "C", "C", "C", "C", "C", "C", "C", "C", "C", "C", "C", "C", "C", "C", "C", "C", "C", "C", "C", "C", "C", "C", "C", "C", "C", "C", "C", "C", "C", "C", "C", "C", "C", "C", "C", "C", "C", "C", "C", "C", "C", "C", "C", "C", "C", "C", "C", "C", "C", "C", "Zr", "Zr", "C", "Zr", "Zr", "Rh", "Zr", "Rh", "Zr", "Zr", "Zr", "Rh", "Rh", "Zr", "Zr", "Zr", "Zr", "Rh", "Rh", "Zr"], "cartesian_positions_angstrom": [[-5.214, -1.969, -14.0], [-4.425, 3.029, -14.038], [-0.973, 1.533, -13.698], [-6.038, 0.796, -13.44], [-5.956, -3.879, -12.262], [-3.993, 0.397, -11.897], [-6.99, -1.244, -11.648], [-0.924, -0.504, -11.469], [-2.165, 2.195, -11.474], [-6.31, 2.408, -11.083], [-7.648, -3.388, -11.121], [-5.031, -0.829, -9.788], [-7.568, 0.801, -9.764], [-7.562, -3.889, -9.774], [-2.526, -0.836, -9.774], [-5.024, 0.831, -9.76], [-2.504, 0.882, -9.749], [-2.479, 3.872, -9.728], [-7.574, -0.814, -9.656], [-6.3, -3.849, -8.943], [-6.29, 1.155, -8.91], [-3.772, -1.164, -8.916], [-3.762, 3.816, -8.929], [-6.294, -1.17, -8.908], [-3.773, 1.168, -8.919], [-1.251, 1.194, -8.907], [-8.815, -1.2, -8.89], [-6.288, -2.513, -8.094], [-6.291, 2.513, -8.096], [-3.792, 2.498, -8.088], [-1.261, 2.514, -8.06], [-1.235, -0.007, -7.954], [-8.843, 0.005, -7.941], [-6.287, -0.002, -7.919], [-3.772, -0.0, -7.926], [-5.034, -2.52, -7.177], [-7.555, -2.521, -7.166], [-5.037, 2.513, -7.167], [-2.522, 2.516, -7.16], [-7.562, 0.001, -7.083], [-5.032, -0.0, -7.069], [-2.505, -0.0, -7.085], [-0.003, 0.004, -7.076], [-7.557, -1.272, -6.233], [-7.556, 1.269, -6.235], [-2.512, 1.27, -6.231], [-2.516, -1.27, -6.233], [-5.037, -1.275, -6.231], [-7.553, -3.763, -6.227], [-5.04, 1.27, -6.225], [-2.519, 3.767, -6.228], [-6.298, -1.272, -5.341], [-3.776, 3.767, -5.34], [-3.778, -1.272, -5.342], [-1.257, 1.272, -5.338], [-3.774, 1.272, -5.345], [-6.294, -3.767, -5.341], [-6.3, 1.269, -5.34], [-8.812, -1.274, -5.338], [-6.294, -0.002, -4.456], [-1.26, 0.002, -4.452], [-8.812, -0.001, -4.454], [-3.776, 0.003, -4.458], [-3.776, -2.519, -4.447], [-6.295, -2.521, -4.447], [-3.776, 2.519, -4.448], [-1.26, 2.517, -4.444], [-2.518, 0.0, -3.561], [-2.518, 2.518, -3.561], [-10.071, 0.0, -3.561], [-7.553, -2.518, -3.561], [-7.553, 0.0, -3.561], [-5.036, -2.518, -3.561], [-5.036, 0.0, -3.561], [-5.036, 2.518, -3.561], [-2.518, 1.259, -2.67], [-2.518, 3.777, -2.67], [-7.553, -3.777, -2.67], [-7.553, -1.259, -2.67], [-7.553, 1.259, -2.67], [-5.036, -1.259, -2.67], [-5.036, 1.259, -2.67], [-2.518, -1.259, -2.67], [-3.777, 3.777, -1.78], [-1.259, 1.259, -1.78], [-8.812, -1.259, -1.78], [-6.294, -3.777, -1.78], [-6.294, -1.259, -1.78], [-6.294, 1.259, -1.78], [-3.777, -1.259, -1.78], [-3.777, 1.259, -1.78], [-1.259, 0.0, -0.89], [-1.259, 2.518, -0.89], [-8.812, 0.0, -0.89], [-6.294, -2.518, -0.89], [-6.294, 0.0, -0.89], [-6.294, 2.518, -0.89], [-3.777, 0.0, -0.89], [-3.777, 2.518, -0.89], [-2.518, 2.518, 0.0], [-10.071, 0.0, 0.0], [-7.553, -2.518, 0.0], [-7.553, 0.0, 0.0], [-5.036, -2.518, 0.0], [-5.036, 0.0, 0.0], [-5.036, 2.518, 0.0], [-2.518, 0.0, 0.0], [-2.518, 3.777, 0.89], [-7.553, -3.777, 0.89], [-7.553, -1.259, 0.89], [-7.553, 1.259, 0.89], [-5.036, -1.259, 0.89], [-5.036, 1.259, 0.89], [-2.518, -1.259, 0.89], [-2.518, 1.259, 0.89], [-1.259, 1.259, 1.78], [-8.812, -1.259, 1.78], [-6.294, -3.777, 1.78], [-6.294, -1.259, 1.78], [-6.294, 1.259, 1.78], [-3.777, -1.259, 1.78], [-3.777, 1.259, 1.78], [-3.777, 3.777, 1.78], [-8.812, -2.518, 2.67], [-8.812, 0.0, 2.67], [-6.294, -2.518, 2.67], [-6.294, 0.0, 2.67], [-6.294, 2.518, 2.67], [-3.777, 0.0, 2.67], [-3.777, 2.518, 2.67], [-1.259, 0.0, 2.67], [-10.071, 0.0, 3.561], [-7.553, -2.518, 3.561], [-7.553, 0.0, 3.561], [-5.036, -2.518, 3.561], [-5.036, 0.0, 3.561], [-5.036, 2.518, 3.561], [-2.518, 0.0, 3.561], [-2.518, 2.518, 3.561], [-5.037, -1.262, 4.437], [-5.034, 1.262, 4.437], [-2.517, -1.253, 4.448], [-7.554, 1.254, 4.448], [-7.554, -1.265, 4.456], [-2.52, 1.267, 4.456], [-2.518, 3.777, 4.465], [-7.555, -3.779, 4.469], [-3.783, -1.242, 5.304], [-6.29, 1.24, 5.31], [-3.784, 1.288, 5.332], [-6.289, -1.279, 5.337], [-3.781, 3.784, 5.364], [-6.289, -3.779, 5.362], [-8.804, -1.253, 5.362], [-1.266, 1.257, 5.371], [-3.769, -2.519, 6.145], [-3.785, 0.064, 6.188], [-6.276, -0.047, 6.196], [-6.275, -2.527, 6.262], [-1.274, 2.516, 6.249], [-8.808, 0.022, 6.264], [-3.791, 2.527, 6.276], [-1.289, -0.02, 6.284], [-5.025, 0.004, 7.076], [-2.596, -0.05, 7.117], [-5.108, 2.516, 7.126], [-4.946, -2.535, 7.11], [-2.515, 2.54, 7.126], [-7.5, -0.007, 7.144], [-7.553, -2.525, 7.186], [-7.545, -5.015, 7.198], [-5.294, 1.236, 7.867], [-4.599, -1.222, 7.899], [-3.049, -1.233, 7.927], [-7.195, 1.252, 7.989], [-7.618, -1.23, 7.995], [-2.546, 3.726, 8.002], [-7.62, -3.79, 8.104], [-2.22, 1.201, 9.009], [-6.189, -2.315, 9.264], [-3.062, 3.586, 9.294], [-8.699, -0.25, 9.703], [-5.664, 1.405, 9.932], [-3.881, -1.059, 9.984], [-3.76, 3.577, 11.316], [-6.452, -0.664, 11.423], [-8.024, -3.038, 12.033], [-4.885, -2.916, 12.177], [-3.772, 0.419, 12.358], [-9.017, -0.298, 12.489], [-1.448, 0.16, 13.771], [-6.536, -0.62, 14.037], [-2.343, 2.951, 14.285], [-5.577, 2.881, 14.421], [-6.502, -3.645, 14.816], [-3.984, 0.653, 14.979], [-6.532, 1.03, 16.196], [-1.672, 0.202, 16.502]]}}], "notes_on_the_results": {"notes": ["the search could add or remove atoms at the chemical potentials given, as if from a reservoir, and the interface energy includes what that gained; had the two crystals been their only source, with pure elements left over, the same cells would give 3.20 J/m², or less if those elements reacted in turn"]}, "run_times": ["structure search with the learned potential PET-MAD, 5 runs (198 to 237 atoms): 998 to 1,785 s each on 16 vCPUs (AMD EPYC, Intel Xeon).", "r²SCAN relaxation in our DFT code, 4 runs (198 to 237 atoms): 227 to 463 s each on 16 vCPUs (AMD EPYC, Intel Xeon).", "r²SCAN single point in our DFT code (219 atoms): 1,580 s on 16 vCPUs (AMD EPYC).", "r²SCAN single point in our DFT code, 3 runs (198 to 237 atoms): 159 to 363 s each on 16 vCPUs (AMD EPYC, Intel Xeon)."]}